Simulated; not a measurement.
{"formula": "CuPd2O5", "space_group": "C2/c", "property": "relaxed structure and formation energy", "method": {"name": "r²SCAN", "program": "dft", "known_error": "On oxides and halides in our tests, it missed measured formation enthalpies by 0.07 eV per atom and volumes by 1% on average. Its competing phases and elements may have used any of our builds. Put on one zero, their energies agreed within 0.13 meV per atom in nine of ten, but about one magnetic run in fifty ended in another state."}, "notes": ["A learned potential took the relaxation's first steps, and DFT finished it. No distortion of lower symmetry was looked for, except any that an order of spins or orbitals brings, so the crystal may be unstable against one.", "The hull is built from a list of measured and predicted phases of these elements, in the same method. Most of those were relaxed by a learned potential and then loosely by DFT, which in a few left the potential's cell as it was.", "In our tests the cohesive energies of 22 transition metals missed by 0.4 eV per atom on average, and a compound carries its elements' errors in proportion.", "A label such as O1 counts that element's sites, in the structure's order.", "The formation energy is relative to fcc Cu, fcc Pd (ferromagnetic in r²SCAN, unlike the real metal; the moments lower that metal by about 10 meV per Pd atom) and O₂ molecules.", "Our list of phases has no other structure of this formula, so none was compared.", "r²SCAN binds monovalent Cu in oxides too weakly against divalent Cu and the metal, by about 0.1 eV for each Cu atom in our test against measurement. So it makes Cu₂O unstable against CuO and Cu, though the real one is stable.", "Its gap is called direct or indirect in the zone of the magnetic cell, which is twice as large as the crystal's primitive cell and folds its bands.", "r²SCAN can choose the wrong magnetic order, or give one to a crystal that really has none."], "caution": "Some of these results are doubtful; see the notes after them.", "values": {"formation_energy_eV_per_atom": -0.464, "energy_above_hull_meV_per_atom": 81, "cohesive_energy_eV_per_atom": 3.75, "band_gap_eV": 0.39, "gap_is_direct": true, "least_direct_gap_eV": 0.39, "density_g_per_cm3": 6.93, "volume_Å3_per_atom": 10.68, "magnetic_order": "antiferromagnetic", "kind_of_order_is_decided_in_this_method": false, "net_moment_μB_per_formula_unit": 0.0, "dimensions_of_bonding": 3, "is_polar": false, "nearest_neighbours_Å": {"Cu–O": 1.78, "Pd–O": 1.95}, "neighbours": {"Cu": "6 O (2 at 1.78, 2 at 2.34 and 2 at 2.40 Å, the nearest two 180° apart)", "Pd": "6 O at 1.95 to 2.06 Å [PdO₆ octahedron, angles 79 to 101°]", "O1": "2 Pd at 2.04 Å (124° apart) and 2 Cu at 2.34 Å", "O2": "1 Cu at 1.78 Å and 2 Pd at 1.95 and 2.01 Å", "O3": "3 Pd (1 at 1.98, 1 at 2.01 and 1 at 2.06 Å) and 1 Cu at 2.40 Å"}, "shortest_distances_of_other_pairs_Å": {"Pd–Pd": 3.0, "Cu–Pd": 3.07, "Cu–Cu": 3.49}, "lowest_mixture_of_other_formulas": [{"formula": "CuPd3O6", "space_group": "Cmmm", "share_of_atoms": 0.833, "formation_energy_eV_per_atom": -0.573, "structure_is_from": "OQMD"}, {"formula": "Cu3O4", "space_group": "P2_1/c", "share_of_atoms": 0.097, "formation_energy_eV_per_atom": -0.668, "structure_is_by_analogy": true}, {"formula": "O2", "space_group": "C2/m", "share_of_atoms": 0.069, "formation_energy_eV_per_atom": -0.028, "structure_is_from": "the Materials Project"}], "energy_above_that_mixture_meV_per_atom": 81}, "structure": {"cell": {"a": 10.551, "b": 5.057, "c": 6.988, "beta": 113.59}, "sites": [["Cu", "4a", 0, 0, 0], ["Pd", "8f", 0.1862, 0.4965, 0.3806], ["O", "4e", 0, 0.3075, 0.25], ["O", "8f", 0.1299, 0.1549, 0.9369], ["O", "8f", 0.1874, 0.3092, 0.6299]], "relaxed_in": "r²SCAN", "before_relaxation": {"source": "a calculated one from the Open Quantum Materials Database", "space_group": "C2/c", "cell": {"a": 10.574, "b": 5.067, "c": 7.025, "beta": 112.85}, "sites": [["Cu", "4a", 0, 0, 0], ["Pd", "8f", 0.1838, 0.4936, 0.3777], ["O", "4e", 0, 0.2994, 0.25], ["O", "8f", 0.1316, 0.1535, 0.9428], ["O", "8f", 0.1828, 0.3063, 0.6288]]}}, "notes_on_the_results": {"notes": ["Through its 6 O, Cu shares edges with 4 Pd, and corners with 2 Cu (Cu–O–Cu 97°) and 6 Pd. Through its 6 O, Pd shares edges with 2 Cu and 2 Pd, and corners with 3 Cu and 5 Pd (Pd–O–Pd 122 to 129°).", "The magnetic order is undecided, since the lowest states are too close to rank with confidence.", "The gap depends on the order: in r²SCAN and on the same k-points, another state, with a net moment of 1.0 μB per formula unit, has a gap that is 0.10 eV narrower.", "Without a U, the gap in r²SCAN of a compound with moments on an open d shell can be several times too narrow."]}, "run_times": {"relaxation_and_ground_state": ["The learned potential PET-MAD, first guess at the structure, which DFT may not use (16 atoms): 14 s on 4 vCPUs (AMD EPYC).", "r²SCAN single point, 2 runs (16 atoms): 11 s (120 k-points, light settings) and 16 s (60 k-points, spin-polarised) on 4 vCPUs (AMD EPYC).", "r²SCAN single point, 13 runs (spin-polarised): from 8 s (16 atoms, 120 k-points, light settings) to 45 s (32 atoms, 64 k-points, light settings) on 16 vCPUs, summing to 4.0 min.", "r²SCAN relaxation (16 atoms, 120 k-points, spin-polarised, 6 steps): 18 s on 16 vCPUs (AMD EPYC).", "r²SCAN single point with band energies, 2 runs (32 atoms, 120 k-points, spin-polarised): 27 s (bands at 21 k-points) and 71 s (bands at 120 k-points) on 16 vCPUs (AMD EPYC).", "Together these used 98 vCPU-minutes."]}}